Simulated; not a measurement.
{"step": "MoF5* → MoF4* + F*", "covered_by": "Cl*, 8 in the cell, or 6.5 a nm²", "face": "tetragonal MoSi₂(112)", "about": "Part of a network of reactions for the thermal atomic layer deposition of MoSi2 on itself. The slab was cut from the crystal at rev-vdW-DF2's lattice (a = 3.215, c = 7.867 Å), and is 8.3 Å thick, with its lowest 57% of atoms held and Si outermost. In rev-vdW-DF2 it had the lowest surface energy of 19 endings of 9 low-index faces that aren't polar, each in its smallest cell, at chemical potentials midway between those of the film's equilibria with its two neighbouring solids. In rev-vdW-DF2's tests of this slab with Cl, CO and an adatom, a finer k-mesh than the energies' moved an energy of adsorption by up to 0.02 eV (1.8%), a wider cell (where the site was the same) by 0.03 eV (2.3%), and more held layers by 0.09 eV (7.4%), where the percentages are of those energies' mean size. Its outer atoms shift off their symmetric places, in patterns that lie within 0.02 eV a cell of one another. The film is taken to be this form of the crystal, though it may grow in another, or be amorphous.", "method": "Plane-wave PAW DFT in our DFT code. rev-vdW-DF2 made the structures and vibrations, from starts that learned potentials proposed, and r²SCAN+rVV10, optB88-vdW and RPBE are single points on those structures. optB88-vdW is close kin to rev-vdW-DF2, so their agreement shows little. RPBE has no dispersion, so it binds large fragments too weakly, to the slab and to each other. A star marks what is adsorbed. Energies are electronic, with no zero-point energy unless they say so. PET-MAD ran with D3 dispersion. The slab is Mo24Si60, with its lowest 48 atoms held, in a cell of 1.24 nm² by 25 Å, with a dipole correction. Its k-mesh is 2×2 shifted for structures and 3×3 for energies, which are extrapolated from a Gaussian smearing of 0.2 eV. Each energy had a search for lower electronic states. rev-vdW-DF2's also tested for a magnet, and the other methods have spin only where it found one. In a bond or a structure the slab's atoms are marked (s) and the layer's (l), and z is from the slab's highest atom under the layer alone. Atoms count as bonded within 1.22 times the sum of their covalent radii plus 0.1 Å, and hollows of different stacking aren't told apart. Wavenumbers are with the slab held still, so by the reduced mass the stretch of a bond to one of its atoms is too low, by up to about half where that atom is much the lighter. The layer is held still too, so the stretch of a heavy atom's bond to one of its light atoms can be several times too low. The layer's copies are spectators, and whatever the equation names is added to them. Every structure has that same count, which stay whole on the slab but are arranged anew, and its energy is taken against the layer alone, as its own search arranged it, which needn't be the lowest way. What is added can squeeze the spectators into the rest of a small cell, which can cost more than on a wide face at this coverage. Only a metal atom that is added, bare or in a complex, may bond to spectators, and not if one of its ligands is their like. Any other bond to one counts as another species, and so as another step. Whether such a layer would form, or last at a process's temperature, isn't tested here. Each reactant and product is at its lowest found, in a cell of its own with the whole layer. But MoF5* was sought by landing the free molecule, so a lower form may lie behind a barrier. A path may pass through such a form, and the values still count from the given one.", "the_layer_alone_in_rev-vdW-DF2": {"copies_by_their_bonds": {"Cl to 1 Si": 6, "Cl to 1 Mo and 1 Si": 2}, "it_rebuilds_the_face": "It moves atoms of the slab by up to about 1.4 Å."}, "search": "The learned potential PET-MAD began 18 scans and 40 guesses with the bonds half made, tried tops in 96 further arrangements of the spectators, and refined the lowest. DFT tried 2 of its lowest paths, and a lower one may exist. Moves between sites, of the spectators too, are taken to be faster than the step.", "known_errors": ["Against 15 barriers of small molecules on Ru, Rh, Ir and NiAl, derived from measurements (three are those of functionals that match molecular beams, one of them RPBE), the mean absolute error was 0.41 eV (46% of the mean size) in rev-vdW-DF2, 0.50 (55%) in r²SCAN+rVV10, 0.35 (39%) in optB88-vdW and 0.16 (18%) in RPBE. On average rev-vdW-DF2 put the 7 from the gas 0.56 eV (77%) too low, the 5 splittings on the surface 0.29 eV (31%) too low and the 3 recombinations 0.28 eV (22%) too high. In rev-vdW-DF2, 29 differences between them of over 0.2 eV (0.87 on average) were 58% off, and 86% had the right sign. So rev-vdW-DF2 missed our pass mark (0.2 eV and 25%, with differences under 50% off and 85% right in sign). RPBE met it. Trends between faces are barely tested. No measured case had a halogen, a precursor or a large ligand, or was on Mo or a silicide.", "In all 26 whole reactions that were checked against tabulated enthalpies (of metal halides, carbonyls and RuO₄), all four methods put the way from the gaseous precursor to the film too far uphill, by a mean 1.6 to 1.9 eV a molecule (47% to 57% of the mean size). Their spread doesn't show this error, and how it's shared among the steps is unknown.", "That check is of clean faces. Among spectators only two values were checked, water's binding among O on Ru and CO's barrier to burning among O on Rh (with 0.44 of a layer, against the measured 0.5), and the mean absolute error was 0.18 eV (20% of the mean size) in rev-vdW-DF2, 0.33 (37%) in r²SCAN+rVV10, 0.18 (21%) in optB88-vdW and 0.27 (30%) in RPBE. These are too few for a pass.", "A lower arrangement may exist. A fragment that is no step's reactant has seldom had such a start.", "Of 161 random states and tops on covered faces, a search twice as long from another seed found one lower by over 0.1 eV for 29 (18%), by 1.12 eV at most, and only a higher one for 25. It found one for 1 of the 2 that had none.", "In 14 random cases with no spin in the narrower cells, VASP's r²SCAN+rVV10 gave the saddles' heights over their two ends within 0.008 eV of this program's on average (1.0% of their mean size), and 0.04 eV at worst."], "outcome": "The top is a saddle that was converged on DFT's forces, with a negative curvature along its mode. DFT relaxations from its two sides gave the structures before and after it. Those could stop at 0.05 eV/Å, so either may be a shelf and no true minimum.", "top_above_the_reactants_eV": {"covered": {"rev-vdW-DF2": 0.46, "r²SCAN+rVV10": 0.54, "optB88-vdW": 0.52, "RPBE": 1.35, "range": "0.89 eV, 124% of their mean size (0.08 eV without RPBE)"}, "clean": {"rev-vdW-DF2": 0.16, "r²SCAN+rVV10": 0.27, "optB88-vdW": 0.16, "RPBE": 0.19}}, "top_above_the_free_molecule_eV": {"covered": {"rev-vdW-DF2": -0.74, "r²SCAN+rVV10": -1.09, "optB88-vdW": -0.84, "RPBE": 1.29, "range": "2.38 eV, 240% of their mean size (0.35 eV without RPBE)", "signs": "differ, but only by RPBE's"}, "clean": {"rev-vdW-DF2": -2.59, "r²SCAN+rVV10": -3.14, "optB88-vdW": -2.71, "RPBE": -1.54}}, "rise_of_the_top_from_the_clean_face_eV": {"rev-vdW-DF2": 1.85, "r²SCAN+rVV10": 2.05, "optB88-vdW": 1.87, "RPBE": 2.82, "range": "0.97 eV, 45% of their mean size (0.20 eV without RPBE)", "signs": "agree"}, "entrance": "PET-MAD pressed the molecule through the layer onto the slab and lifted it off in several ways, and DFT relaxed only the highest point of the lowest one or two, with the height of its centre held and springs that keep its bonds from stretching far, which can raise it. A point whose layer then moved by over 0.8 Å is passed over, so the easiest way in may be lower. It lay 4.6 Å from the slab, and at -0.16 eV against the free molecule in rev-vdW-DF2. So no clear barrier over the gas was seen, but the potential may hide one further in. The layer moved by up to 0.4 Å in that relaxation, so a point further in may lie higher.", "rates": {"about": "By transition-state theory, at kT/h over the highest in free energy of the top and the two sides, with no tunnelling, diffusion or count of equivalent paths. Where two fragments meet, a constant is per site, and is to be multiplied by both coverages. The adsorbate's atoms vibrate harmonically on a rigid slab, with imaginary modes and those under 50 cm⁻¹ raised to that, which understates the entropy of what is loosely bound. They leave out the layer's own vibrations and the entropy of its arrangements. The products apart have no energy here, so no rise to them is counted.", "°C": [200, 300, 400], "forward": {"rev-vdW-DF2_zero_point_change_to_the_top_eV": 0.01, "rev-vdW-DF2_prefactor_over_the_top_at_300_°C_per_s": "1.2e+11", "log10_rate_constant_per_s": {"rev-vdW-DF2": [6.1, 7.0, 7.6], "r²SCAN+rVV10": [5.3, 6.3, 7.0], "optB88-vdW": [5.5, 6.5, 7.1], "RPBE": [-3.3, -0.8, 0.9], "range": [9.4, 7.8, 6.7], "range_without_RPBE": [0.8, 0.7, 0.6]}}, "from_the_gas": {"about": "Of an ideal gas that is trapped at every collision, and then either leaves or takes this step, on 15 sites a nm². It assumes a free way to where the path begins, which may be a ready hole in the layer, so the real chance may be orders of magnitude lower.", "collisions_per_site_and_s_at_10_Pa": [5800.0, 5300.0, 4900.0], "log10_chance_per_collision_if_the_way_in_is_free": {"rev-vdW-DF2": [-0.1, -0.6, -1.3], "r²SCAN+rVV10": [0.0, 0.0, 0.0], "optB88-vdW": [0.0, -0.1, -0.7], "RPBE": [-20.9, -18.3, -16.5], "range": [20.9, 18.3, 16.5], "range_without_RPBE": [0.1, 0.6, 1.3]}}}, "in_rev-vdW-DF2": {"apart": {"MoF5*": "F to 1 Si; Mo to a spectator's Cl"}, "along_the_path": {"before": {"eV_against_the_top_on_the_structures_mesh": -0.02, "parting_Mo1–F4_Å": 2.35, "bonded": "Mo to 1 Mo and 3 Si; F to 1 Si (×3)"}, "top": {"eV_against_the_top_on_the_structures_mesh": 0.0, "parting_Mo1–F4_Å": 2.6, "bonded": "Mo to 1 Mo and 3 Si; F to 1 Si (×3)"}, "after": {"eV_against_the_top_on_the_structures_mesh": -0.06, "parting_Mo1–F4_Å": 3.16, "bonded": "Mo to 1 Mo and 3 Si; F to 1 Si (×3)"}}, "at_the_top": {"bonds_to_the_slab_Å": {"Mo1–Mo(s)": [2.59], "Mo1–Si(s)": [2.76, 2.87, 2.88], "F2–Si(s)": [1.71], "F4–Si(s)": [1.68], "F6–Si(s)": [1.79]}, "own_bonds_Å": {"Mo1–F2": 2.24, "Mo1–F3": 1.88, "Mo1–F5": 1.88, "Mo1–F6": 2.1}, "bader_charge_e": -1.87, "bader_charges_e": {"Mo1": 1.74, "F2": -0.82, "F3": -0.55, "F4": -0.86, "F5": -0.58, "F6": -0.8}, "work_function_eV": {"the_layer_alone": 5.66, "with_it": 5.87}, "moment_of_the_cell_μB": 0.54, "wavenumbers_cm-1": "32i 96 108 116 131 148 163 184 207 224 236 284 330 436 502 551 617 628", "to_the_nearest_spectators_Å": ["F5–Cl(l) 2.81", "F2–Cl(l) 3.00", "F6–Cl(l) 3.05"], "structure_Å": "Mo1 0.00 0.00 0.62; F2 -1.43 -1.71 0.80; F3 0.45 -0.63 2.33; F4 1.89 -1.78 0.63; F5 -1.60 0.83 1.15; F6 1.79 1.07 0.81; Mo(s) 0.19 -0.42 -1.92; Si(s) -0.61 1.94 -1.24; Si(s) 2.33 0.78 -0.87; Si(s) -1.15 -2.22 -0.81; Si(s) 2.49 -1.57 -0.92; Cl(l) -3.97 2.06 0.26; Cl(l) -0.74 -4.61 1.19; Cl(l) 2.80 3.91 0.31"}}, "notes": ["MoF5* is bound differently on the clean face (Mo to 1 Mo and 2 Si; F to 1 Si (×3)), so the two faces' values are of unlike states."], "doubts": ["Some of these results are doubtful; see the notes after them."], "notes_on_the_results": {"doubts": ["MoF5*, with the layer, moves an atom of the slab by about 1.36 Å, so it doesn't simply lie on the face as that was cut.", "The top, with the layer, moves an atom of the slab by about 1.37 Å, so it doesn't simply lie on the face as that was cut."]}, "run_times": ["a search for a fragment's layers with the learned potential PET-MAD (102 atoms): 1,778 s on 16 vCPUs (AMD EPYC).", "anneals by molecular dynamics, and relaxations with a learned potential, and not DFT (92 atoms): 120 s on one shared H100.", "relaxations with a learned potential, and not DFT (92 atoms): 1 s on one shared H100.", "rev-vdW-DF2 relaxation of a slab in our DFT code, 5 runs (92 atoms): 47 to 60 s each on 16 vCPUs (AMD EPYC).", "rev-vdW-DF2 single point on a slab in our DFT code, with a search for lower electronic states, 3 runs (92 to 98 atoms): 47 to 463 s each on 16 vCPUs (AMD EPYC, Intel Xeon).", "a search for a fragment's poses with the learned potential PET-MAD (90 atoms): 601 s on 16 vCPUs (AMD EPYC).", "a search for a step's saddles with the learned potential PET-MAD, 2 runs (90 to 98 atoms): 880 to 1,313 s each on 16 vCPUs (AMD EPYC).", "a search for a fragment's poses among spectators with the learned potential PET-MAD (98 atoms): 1,153 s on 16 vCPUs (AMD EPYC).", "rev-vdW-DF2 search for a saddle and its ends in our DFT code, with the learned potential PET-MAD choosing the steps (98 atoms): 1,267 s on 16 vCPUs (AMD EPYC).", "r²SCAN+rVV10 single point on a slab in our DFT code, with a search for lower electronic states, 2 runs (92 to 98 atoms): 77 to 1,557 s each on 16 vCPUs (AMD EPYC, Intel Xeon).", "optB88-vdW single point on a slab in our DFT code, with a search for lower electronic states, 2 runs (92 to 98 atoms): 32 to 653 s each on 16 vCPUs (AMD EPYC, Intel Xeon).", "RPBE single point on a slab in our DFT code, with a search for lower electronic states, 2 runs (92 to 98 atoms): 33 to 217 s each on 16 vCPUs (AMD EPYC, Intel Xeon).", "rev-vdW-DF2 force constants of an adsorbate by finite differences in our DFT code (98 atoms): 930 s on 16 vCPUs (Intel Xeon)."]}